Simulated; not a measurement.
{"formula": "Nb6WIr", "space_group": "Amm2", "property": "Bader charges", "method": {"name": "r²SCAN, with Bader's analysis of the density", "program": "our DFT code", "known_error": "In our tests on over 100 crystals, our DFT code's and VASP's mean charges of an element differed by 0.01 e in the median, and by about 0.3 e at most, in perchlorates, where our DFT code's match a calculation with all the electrons."}, "notes": ["Sites are numbered by element in the order of the structure's list, and are given only where an element's atoms differ by 0.05 e or more.", "A Bader charge is not an oxidation state: in a salt it's usually smaller, and in an alloy it also counts how the atoms share the space.", "Our own script averages the atoms' charges, and gives any maximum of the density on a bond between two like atoms of a non-metal or metalloid to those atoms.", "Electrons between the atoms, as in an electride, count as an atom's unless the density has a maximum there.", "The values leave out spin–orbit coupling."], "values": {"mean_charges_e": {"Nb": 0.46, "W": -0.83, "Ir": -1.93}, "charges_of_unlike_sites_e": {"Nb1": 0.2, "Nb2": 0.18, "Nb3": 0.6, "Nb4": 0.59}, "mean_basin_volumes_Å3": {"Nb": 15.6, "W": 20.1, "Ir": 22.9}}, "structure": {"cell": {"a": 4.57, "b": 6.484, "c": 9.212}, "sites": [["Nb", "2a", 0, 0, 0], ["Nb", "2b", 0.5, 0, 0.2504], ["Nb", "4d", 0, 0.2497, 0.2501], ["Nb", "4e", 0.5, 0.2476, 0.4999], ["W", "2a", 0, 0, 0.4989], ["Ir", "2b", 0.5, 0, 0.7496]], "relaxed_in": "r²SCAN", "starting_structure": "a calculated one from the Alexandria database"}, "ground_state": {"method": "r²SCAN", "program": "our DFT code", "energy_above_hull_meV_per_atom": 30, "magnetic_order": "none"}, "run_times": {"this_property": ["Our DFT code, r²SCAN single point with Bader charges (8 atoms, 672 k-points): 46 s on 4 vCPUs (AMD EPYC)."]}}